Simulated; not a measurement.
{"formula": "ZnInAlSe4", "space_group": "I-4", "property": "Seebeck coefficient against doping and temperature", "of": {"carriers": "electrons"}, "method": {"name": "Boltzmann equation at a constant relaxation time, on r²SCAN's bands with spin–orbit coupling and without rVV10", "program": "The DFT code and BoltzTraP2 26.3.1", "known_error": "In our only tests with gaps over 1 eV in r²SCAN, on three oxides and TiCoSb, whose gaps reach 2.2 eV, it fell short of all 14 measured coefficients, typically by a third."}, "notes": ["BoltzTraP2 interpolated the bands from 166 k-points that symmetry leaves distinct, and misses further points near the edges by about 1 meV.", "Each mass is that of one parabolic band with as many electrons and the same conductivity or Seebeck coefficient.", "The values without an axis are for grains of all orientations side by side.", "While one sign of carrier conducts, the coefficient depends on how the relaxation time changes with energy, and not on its length. The second set of values has scattering in proportion to the density of states, which in doped crystals missed measurements by more, nearly always falling short, and sometimes had the wrong sign.", "Doping only moves the Fermi level in the static crystal's bands, which is crude at 10²¹ per cm³. Phonon drag and polarons are left out, and whether the crystal can be so doped or so heated isn't calculated.", "The remaining notes are on the crystal's structure and ground state.", "The gap in r²SCAN+rVV10 is typically 20 to 30% too narrow, by our tests."], "caution": "Some of these results are doubtful; see the notes after them.", "structure": {"cell": {"a": 5.711, "c": 10.931}, "sites": [["Zn", "2a", 0, 0, 0], ["In", "2b", 0, 0, 0.5], ["Al", "2c", 0, 0.5, 0.25], ["Se", "8g", 0.2337, 0.2449, 0.8614]], "relaxed_in": "r²SCAN+rVV10", "starting_structure": "a calculated one, made by putting other elements into a structure from the Materials Project or the Crystallography Open Database and relaxing it with the learned potential PET-OMat"}, "values": {"net_doping_per_cm3": [1e+18, 1e+19, 1e+20, 1e+21], "seebeck_coefficient_microvolt_per_K": {"300 K": [-286, -116, -32, null], "600 K": [-378, -192, -71, null], "900 K": [-440, -249, -113, null]}, "seebeck_coefficient_with_scattering_by_density_of_states_microvolt_per_K": {"300 K": [-234, -77, -7, null], "600 K": [-321, -138, -14, null], "900 K": [-372, -182, -30, null]}, "seebeck_coefficient_by_axis_microvolt_per_K": {"a": {"300 K": [-286, -116, -32, null], "600 K": [-378, -192, -71, null], "900 K": [-440, -250, -113, null]}, "c": {"300 K": [-285, -115, -32, null], "600 K": [-377, -191, -72, null], "900 K": [-439, -249, -112, null]}}, "conductivity_over_relaxation_time_1e18_per_ohm_m_s": {"300 K": [0.14, 1.3, 10, null], "600 K": [0.13, 1.2, 9.8, null], "900 K": [0.12, 1.2, 9.4, null]}, "conductivity_over_relaxation_time_by_axis_1e18_per_ohm_m_s": {"a": {"300 K": [0.16, 1.5, 12, null], "600 K": [0.15, 1.4, 11, null], "900 K": [0.14, 1.3, 11, null]}, "c": {"300 K": [0.096, 0.91, 6.8, null], "600 K": [0.088, 0.85, 6.6, null], "900 K": [0.08, 0.78, 6.3, null]}}, "fermi_level_above_the_conduction_band_bottom_eV": {"300 K": [-0.02, 0.08, 0.33, null], "600 K": [-0.09, 0.05, 0.32, null], "900 K": [-0.2, 0.0, 0.29, null]}, "conductivity_mass_in_electron_masses": {"300 K": [0.2, 0.21, 0.28, null], "600 K": [0.22, 0.23, 0.29, null], "900 K": [0.24, 0.24, 0.3, null]}, "seebeck_mass_in_electron_masses": {"300 K": [0.2, 0.2, 0.23, null], "600 K": [0.2, 0.21, 0.26, null], "900 K": [0.22, 0.23, 0.3, null]}, "highest_power_factor_over_relaxation_time_1e10_W_per_m_K2_s": {"300 K": 2.6, "600 K": 9.4, "900 K": 19}, "doping_at_that_power_factor_per_cm3": {"300 K": 3e+20, "600 K": 3e+20, "900 K": 3e+20}, "seebeck_coefficient_at_that_power_factor_microvolt_per_K": {"300 K": -35, "600 K": -65, "900 K": -88}, "with_a_coefficient_of_at_least_100_microvolt_per_K": {"highest_power_factor_over_relaxation_time_1e10_W_per_m_K2_s": {"300 K": 1.8, "600 K": 5.0, "900 K": 15}, "doping_at_that_power_factor_per_cm3": {"300 K": 7e+18, "600 K": 2e+19, "900 K": 2e+20}, "seebeck_coefficient_at_that_power_factor_microvolt_per_K": {"300 K": -135, "600 K": -132, "900 K": -100}}, "gap_of_these_bands_eV": 1.89}, "ground_state": {"method": "r²SCAN+rVV10", "program": "dft", "energy_above_hull_meV_per_atom": 0, "magnetic_order": "none"}, "notes_on_the_results": {"notes": ["The bands have a gap of 1.89 eV, against a gap of 2.01 eV without spin–orbit coupling.", "Within 0.3 eV of their bottom, the conduction bands have minima at Γ (one valley).", "A null Seebeck coefficient at one doping is where the Fermi level would lie over 0.5 eV beyond the gap, which wasn't calculated.", "The highest power factor is sought among the dopings of 10¹⁷ to 10²¹ per cm³ that give the coefficient the carriers' own sign, and leave the Fermi level within 0.5 eV of the gap. At 300, 600 and 900 K it is still rising at one of those limits. At 300, 600 and 900 K its coefficient is under 100 μV/K in size, so the carriers' own conduction of heat would leave a poor thermoelectric."]}, "run_times": {"this_property": ["r²SCAN single point, 2 runs (7 atoms): 8 s (4×4×4 k-mesh) and 15 s (245 k-points) on 4 vCPUs (AMD EPYC).", "r²SCAN single point with band energies, 2 runs (7 atoms, 4×4×4 k-mesh): 8 s (bands at 9 k-points) and 16 s (bands at 62 k-points) on 4 vCPUs (AMD EPYC).", "r²SCAN+SOC single point with band energies, 3 runs (7 atoms, 4×4×4 k-mesh): from 11 s (bands at 39 k-points) to 30 s (bands at 124 k-points) on 16 vCPUs (AMD EPYC), summing to 52 s.", "r²SCAN+SOC single point with band energies (7 atoms, 4×4×4 k-mesh, bands at 3 k-points): 20 s on 4 vCPUs (AMD EPYC).", "BoltzTraP2, band interpolation and Boltzmann transport (7 atoms, 10 bands, 166 irreducible k-points): 12 s on 4 vCPUs (Intel Xeon).", "BoltzTraP2, band interpolation and search for valleys (7 atoms, 10 bands, 166 irreducible k-points): 9 s on 4 vCPUs (Intel Xeon).", "Together these used 20 vCPU-minutes."]}}